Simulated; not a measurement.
{"formula": "CaMgPt2Si2", "space_group": "P-3m1", "property": "electric field gradients and quadrupole couplings", "method": {"name": "r²SCAN", "program": "dft", "known_error": "These runs use's own PAW data, which differ from the ground state's."}, "notes": ["The gradients are for atoms at rest. Vzz is the tensor's principal value of largest size. A coupling is the size of eQVzz/h, for the isotope's tabulated quadrupole moment Q (Stone, IAEA, INDC(NDS)-0833, 2021).", "Spin–orbit coupling is left out, which can move the gradients at and beside Pt. In our tests it moved some heavy elements' by next to nothing, and Bi's in Bi₂Se₃ by over half.", "We haven't compared a gradient at Pt with measurement, so the known error doesn't cover it."], "caution": "Some of these results are doubtful; see the notes after them.", "structure": {"cell": {"a": 4.205, "c": 7.078}, "sites": [["Ca", "1a", 0, 0, 0], ["Mg", "1b", 0, 0, 0.5], ["Pt", "2d", "1/3", "2/3", 0.3065], ["Si", "2d", "1/3", "2/3", 0.7008]], "relaxed_in": "r²SCAN", "starting_structure": "a calculated one from the Alexandria database"}, "values": {"sites": {"Ca": {"Vzz_1e21_V_per_m2": -0.98, "asymmetry": 0.0, "isotope": "43Ca", "quadrupole_coupling_size_MHz": 0.963, "highest_NQR_line_MHz": 0.206}, "Mg": {"Vzz_1e21_V_per_m2": 0.81, "asymmetry": 0.0, "isotope": "25Mg", "quadrupole_coupling_size_MHz": 3.9, "highest_NQR_line_MHz": 1.17}, "Pt": {"Vzz_1e21_V_per_m2": 22.6, "asymmetry": 0.0, "Vzz_axis": "along c"}, "Si": {"Vzz_1e21_V_per_m2": 5.8, "asymmetry": 0.0}}}, "ground_state": {"method": "r²SCAN", "program": "dft", "energy_above_hull_meV_per_atom": 26, "magnetic_order": "none"}, "notes_on_the_results": {"notes": ["By Löwdin's projections in the DFT code, Pt's d orbitals hold 9.09 electrons, and dxy + dx²−y² − (dxz + dyz)/2 − dz² is −0.08, with z along the axis of Vzz. These counts move charge from anions to cations, so they compare only between sites with like neighbours, and to about 0.03 electron. A positive imbalance makes Vzz more positive, but uneven p orbitals, which aren't counted, often outweigh it.", "The gradient at Pt is what is left of large parts that cancel.", "At Ca, Mg and Si, a coarser mesh of k-points may change the gradient by up to a quarter, or by 0.04 × 10²¹ V/m² where it is small."]}, "run_times": {"this_property": ["r²SCAN single point with electric field gradients (6 atoms, 4,356 k-points): 80 s on 4 vCPUs (Intel Xeon).", "r²SCAN single point with electric field gradients on a coarser k-mesh as a check (6 atoms, 2,025 k-points): 46 s on 4 vCPUs (Intel Xeon).", "r²SCAN single point (6 atoms, 972 k-points): 15 s on 4 vCPUs (AMD EPYC).", "Together these used 9.4 vCPU-minutes."]}}